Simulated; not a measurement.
{"formula": "YScRuRh", "space_group": "F-43m", "property": "relaxed structure and formation energy", "method": {"name": "r²SCAN", "program": "dft", "known_error": "On alloys and other crystals with few anions or none in our tests, it missed measured formation enthalpies by 0.05 eV per atom and volumes by 1.5% on average. Its competing phases and elements may have used any of our builds. Put on one zero, their energies agreed within 0.13 meV per atom in nine of ten, but about one magnetic run in fifty ended in another state."}, "notes": ["A learned potential took the relaxation's first steps, and DFT finished it. No distortion of lower symmetry was looked for, except any that an order of spins or orbitals brings, so the crystal may be unstable against one.", "The hull is built from a list of measured and predicted phases of these elements, in the same method. Most of those were relaxed by a learned potential and then loosely by DFT, which in a few left the potential's cell as it was.", "In our tests the cohesive energies of 22 transition metals missed by 0.4 eV per atom on average, and a compound carries its elements' errors in proportion.", "The states at the Fermi level are averaged over about 0.1 eV.", "Our list of phases has no other structure of this formula, so none was compared."], "values": {"formation_energy_eV_per_atom": -0.693, "energy_above_hull_meV_per_atom": 40, "cohesive_energy_eV_per_atom": 5.66, "band_gap_eV": 0.0, "states_at_fermi_level_per_eV_per_atom": 0.46, "unenhanced_sommerfeld_coefficient_mJ_per_K2_per_mol_of_atoms": 1.08, "density_g_per_cm3": 7.8, "volume_Å3_per_atom": 17.99, "magnetic_order": "none", "dimensions_of_bonding": 3, "is_polar": false, "nearest_neighbours_Å": {"Sc–Ru": 2.86, "Y–Rh": 2.86}, "neighbours": {"Y": "4 Rh at 2.86 Å, 4 Ru at 2.86 Å and 6 Sc at 3.30 Å", "Sc": "4 Ru at 2.86 Å, 4 Rh at 2.86 Å and 6 Y at 3.30 Å", "Ru": "4 Sc at 2.86 Å, 4 Y at 2.86 Å and 6 Rh at 3.30 Å", "Rh": "4 Y at 2.86 Å, 4 Sc at 2.86 Å and 6 Ru at 3.30 Å"}, "lowest_mixture_of_other_formulas": [{"formula": "Y3RuRh2", "space_group": "Cmmm", "share_of_atoms": 0.5, "formation_energy_eV_per_atom": -0.706, "structure_is_from": "Alexandria"}, {"formula": "Sc3Ru2Rh", "space_group": "P-3m1", "share_of_atoms": 0.5, "formation_energy_eV_per_atom": -0.759, "structure_is_by_analogy": true}], "energy_above_that_mixture_meV_per_atom": 40}, "structure": {"cell": {"a": 6.603}, "sites": [["Y", "4a", 0, 0, 0], ["Sc", "4b", 0.5, 0.5, 0.5], ["Ru", "4c", 0.25, 0.25, 0.25], ["Rh", "4d", 0.75, 0.75, 0.75]], "relaxed_in": "r²SCAN", "before_relaxation": {"source": "a calculated one from the Alexandria database", "space_group": "F-43m", "cell": {"a": 6.646}, "sites": [["Y", "4a", 0, 0, 0], ["Sc", "4b", 0.5, 0.5, 0.5], ["Ru", "4c", 0.25, 0.25, 0.25], ["Rh", "4d", 0.75, 0.75, 0.75]]}}, "notes_on_the_results": {"notes": ["The formation energy is relative to hcp Y (ferromagnetic in r²SCAN, unlike the real metal; the moments lower that metal by about 40 meV per Y atom), hcp Sc (ferromagnetic in r²SCAN, unlike the real metal; the moments lower that metal by about 40 meV per Sc atom), hcp Ru and fcc Rh.", "No lower state came from starting with parallel or opposed spins."]}, "run_times": {"relaxation_and_ground_state": ["The learned potential PET-MAD, first guess at the structure, which DFT may not use (4 atoms): 12 s on 4 vCPUs (AMD EPYC).", "r²SCAN single point, 8 runs: from 4 s (4 atoms, 432 k-points, spin-polarised, light settings) to 26 s (8 atoms, 256 k-points, spin-polarised, light settings) on 4 vCPUs, summing to 93 s.", "r²SCAN relaxation, 2 runs (4 atoms): 5 s (8×8×8 k-mesh, 5 steps) and 23 s (14×14×14 k-mesh, 4 steps) on 4 vCPUs.", "r²SCAN single point with band energies (4 atoms, 9×9×9 k-mesh, bands at 108 k-points): 12 s on 4 vCPUs (Intel Xeon).", "Together these used 9.7 vCPU-minutes."]}}